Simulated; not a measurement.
{"formula": "MgGeF6", "space_group": "Fm-3m", "property": "relaxed structure and formation energy", "method": {"name": "r²SCAN", "program": "dft", "known_error": "On oxides and halides in our tests, it missed measured formation enthalpies by 0.07 eV per atom and volumes by 1% on average. Its competing phases and elements may have used one too. Put on one zero, their energies agreed within 0.13 meV per atom in nine of ten, but about one magnetic run in fifty ended in another state."}, "notes": ["A learned potential took the relaxation's first steps, and DFT finished it. No distortion of lower symmetry was looked for, except any that an order of spins or orbitals brings, so the crystal may be unstable against one.", "The hull is built from a list of measured and predicted phases of these elements, in the same method. Most of those were relaxed by a learned potential and then loosely by DFT, which in a few left the potential's cell as it was.", "The formation energy is relative to hcp Mg, diamond Ge and F₂ molecules.", "The gap of a halide in r²SCAN is typically 25 to 35% too narrow, by our tests."], "values": {"formation_energy_eV_per_atom": -3.126, "energy_above_hull_meV_per_atom": 14, "cohesive_energy_eV_per_atom": 4.48, "band_gap_eV": 6.87, "gap_is_direct": true, "least_direct_gap_eV": 6.87, "density_g_per_cm3": 3.28, "volume_Å3_per_atom": 13.36, "magnetic_order": "none", "dimensions_of_bonding": 3, "is_polar": false, "nearest_neighbours_Å": {"Ge–F": 1.79, "Mg–F": 1.97}, "neighbours": {"Mg": "6 F at 1.97 Å [MgF₆ octahedron]", "Ge": "6 F at 1.79 Å [GeF₆ octahedron]", "F": "1 Ge at 1.79 Å and 1 Mg at 1.97 Å"}, "shortest_distances_of_other_pairs_Å": {"Mg–Ge": 3.77}, "lowest_mixture_of_other_formulas": [{"formula": "GeF4", "space_group": "Cmce", "share_of_atoms": 0.625, "formation_energy_eV_per_atom": -2.532, "structure_is_from": "our own calculations"}, {"formula": "MgF2", "space_group": "P4_2/mnm", "share_of_atoms": 0.375, "formation_energy_eV_per_atom": -3.835, "structure_is_from": "the Materials Project"}], "energy_above_that_mixture_meV_per_atom": -105}, "structure": {"cell": {"a": 7.533}, "sites": [["Mg", "4a", 0, 0, 0], ["Ge", "4b", 0.5, 0.5, 0.5], ["F", "24e", 0.262, 0, 0]], "relaxed_in": "r²SCAN", "before_relaxation": {"source": "a calculated one from the Open Quantum Materials Database", "space_group": "Fm-3m", "cell": {"a": 7.432}, "sites": [["Mg", "4a", 0, 0, 0], ["Ge", "4b", 0.5, 0.5, 0.5], ["F", "24e", 0.2586, 0, 0]]}}, "notes_on_the_results": {"notes": ["Through its 6 F, Mg shares corners with 6 Ge. Through its 6 F, Ge shares corners with 6 Mg.", "The crystal lies 14 meV per atom above another structure of this formula, one built by analogy with a form of MgSnF₆, in space group R-3. That structure has a formation energy of −3.140 eV per atom and 12.0 Å³ per atom, and is listed with 8 atoms in its primitive cell. On its own mesh of k-points, that structure's gap is 7.2 eV in r²SCAN.", "The GeF₄ in the mixture lies 4 meV per atom below a measured form, which is in space group I-43m (COD 1530188).", "No moments survive from a start with parallel spins.", "The band gap is direct, at Γ."]}, "run_times": {"relaxation_and_ground_state": ["r²SCAN single point, 2 runs (8 atoms): 6 s (7×7×7 k-mesh) and 7 s (5×5×5 k-mesh, spin-polarised) on 4 vCPUs (AMD EPYC).", "r²SCAN relaxation (8 atoms, 5×5×5 k-mesh, 5 steps): 8 s on 4 vCPUs (AMD EPYC).", "r²SCAN single point with band energies, 2 runs (8 atoms, 5×5×5 k-mesh): 4 s (bands at 2 k-points) and 6 s (bands at 29 k-points) on 4 vCPUs (AMD EPYC).", "Together these used 2.1 vCPU-minutes."]}}